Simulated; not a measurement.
{"reaction": "Ru(allyl)2 → Ru(allyl) + allyl", "what": "Loss of allyl from bis(allyl)ruthenium as a radical, in the gas", "ligands": {"allyl": "allyl"}, "about": "Each species is calculated as one uncharged molecule in vacuum, in its lowest form found, whatever its form in a real solid, liquid or vapour. Molecules are chosen to fill series, and some have never been made.", "series": ["Loss of allyl from M(allyl)2 as a radical, in the gas", "Loss of X from RuX2 as a radical, in the gas"], "method": {"program": "Our DFT code, in Gaussian basis sets, with all electrons and scalar relativity (X2C).", "structures": "Shapes, conformers and spins were searched with the learned potential OrbMol-v2. The lowest few of each spin were then relaxed in PBE0-D3(BJ), which also gave the harmonic vibrations. That used x2c-TZVPPall on C and H, and the energies' basis on other atoms.", "energies": "Single points on those structures, each with a search for lower electronic states, in x2c-TZVPPall (quadruple zeta from K on) with added diffuse functions, and with no counterpoise correction. Open shells are unrestricted, and so is a singlet where that lowers it. Each species has the spin that is lowest in ωB97M-V, which is the main method. ωB97M(2) is a double hybrid. Its second-order term can fail badly for a partly filled d shell, above all in the first row.", "CCSD(T)": "On restricted Hartree–Fock orbitals, in x2c-TZVPPall, plus MP2's change on going to x2c-QZVPPall with added diffuse functions. Hf to Hg instead have cc-pwCVTZ-PP and cc-pwCVQZ-PP, with core potentials. The valence is correlated, with any shells just under it, and the rest is frozen. It isn't extrapolated to a complete basis. Where CCSD(T)'s reference wasn't Hartree–Fock's lowest determinant, both runs of MP2 kept that reference, by maximum overlap. ", "ωB97M-V in PySCF": "A repeat in a second code, PySCF, on the same structures, in def2-TZVPPD, which has core potentials beyond Kr and otherwise no relativity.", "thermal_terms": "An ideal gas at 1 bar, of rigid rotors with PBE0-D3(BJ)'s unscaled harmonic vibrations. The entropy of modes under about 100 cm⁻¹ is damped by Grimme's formula. Only one conformer counts, so entropies and free energies of floppy molecules are rough. All the methods share these terms, and the spin–orbit shift.", "charges_and_bond_orders": "Intrinsic charges and spin populations come from our DFT code's own form of intrinsic atomic orbitals, and bond orders are Wiberg–Mayer indices in similar orbitals.", "spin_orbit_coupling": "Its shift is that of self-consistent two-component PBE0, in a triple-zeta basis with spin–orbit core potentials on heavy atoms. A light degenerate radical has its first-order lowering instead, and a free F, Cl or Br atom has its hydride's shift plus that lowering (an atom's from our DFT code's built-in PBE atom)."}, "check_against_measurements": "This reaction counts as unchecked, as the check had too few cases like it. On 30 measured transition metals' bond enthalpies (nearly all to F, Cl or methyl, and none of them to Zr or Hf), ωB97M-V is off by a mean of 18 kJ/mol (4.8%), and passes the marks that were set beforehand.", "check_of_the_search": "Of 139 random reactions that were searched again, with 2.5 times the effort and other random starts, 0 of 263 species and 2 of 32 saddles came out over 4 kJ/mol lower. The largest fall in a barrier was 41 kJ/mol (13%). The reaction enthalpies moved by a mean of 0.1 kJ/mol (0.04%). That leaves out 1 whose repeat hadn't ended.", "doubts": ["Some of these results are doubtful; see the notes after them."], "products_less_reactants": {"enthalpy_at_298_K_kJ_per_mol": {"ωB97M-V": 303.4, "PBE0-D3(BJ)": 302.3, "r²SCAN-D4": 309.3, "ωB97M(2)": 343.4, "CCSD(T)": 328.7, "ωB97M-V in PySCF": 309.8}, "agreement": "The 6 values agree on its sign. They span 41 kJ/mol, or 14% of ωB97M-V's.", "its_parts_kJ_per_mol": {"ωB97M-V electronic energy": 314.5, "spin–orbit shift": -1.4, "PBE0-D3(BJ) zero-point energy": -12.8, "heating to 298 K": 3.0}, "PBE0-D3(BJ)_entropy_at_298_K_J_per_mol_K": 194, "ωB97M-V_Gibbs_energy_at_1_bar_kJ_per_mol": {"298 K": 246, "500 K": 206, "700 K": 167}, "D3(BJ)_dispersion's_part_of_PBE0's_value_kJ_per_mol": 12.2}, "the_broken_bond_in_PBE0-D3(BJ)": {"ligand": "allyl", "binds": "by 3 of its 3 possible donor atoms", "distances_Å": {"Ru–C": [2.047, 2.102, 2.162]}, "sum_of_those_bonds'_orders": 1.7, "ligand's_intrinsic_charge_e": -0.27, "ligand's_Bader_charge_e": -0.3, "electronic_energy_to_part_the_unrelaxed_fragments_kJ_per_mol": 380, "their_relaxation_afterwards_kJ_per_mol": {"the rest": -11, "the ligand": -54}}, "ceilings_on_the_rate": {"method": "A rough ceiling, as no path was searched: the equilibrium constant, times the rate at which the two products would rejoin if every collision of hard spheres 5 Å across did so, and at most kT/h. A barrier to rejoining, a change of spin or the need to line up makes the real rate lower, perhaps by powers of ten. It's the forward rate alone, in the high-pressure limit, so a small molecule at a reactor's pressure can be far slower, and a surface far faster. The rates aren't checked against measurements, and an error of 10 kJ/mol changes one 8-fold at 300 °C. The methods share their entropies, whose error can be tenfold too, and isn't in the spread.", "200 °C": {"log10_of_the_rate_per_s": {"ωB97M-V": -13.5, "PBE0-D3(BJ)": -13.4, "r²SCAN-D4": -14.1, "ωB97M(2)": -17.9, "CCSD(T)": -16.3}, "spread_across_methods_in_powers_of_ten": 4.5, "in_ωB97M-V": {"set_by": "the products' parting", "ΔH_kJ_per_mol": 302, "log10_of_the_prefactor_of_exp(−ΔH/RT)_per_s": 19.9}}, "300 °C": {"log10_of_the_rate_per_s": {"ωB97M-V": -7.7, "PBE0-D3(BJ)": -7.6, "r²SCAN-D4": -8.2, "ωB97M(2)": -11.3, "CCSD(T)": -10.0}, "spread_across_methods_in_powers_of_ten": 3.7, "in_ωB97M-V": {"set_by": "the products' parting", "ΔH_kJ_per_mol": 301, "log10_of_the_prefactor_of_exp(−ΔH/RT)_per_s": 19.8}}, "400 °C": {"log10_of_the_rate_per_s": {"ωB97M-V": -3.6, "PBE0-D3(BJ)": -3.5, "r²SCAN-D4": -4.1, "ωB97M(2)": -6.7, "CCSD(T)": -5.6}, "spread_across_methods_in_powers_of_ten": 3.2, "in_ωB97M-V": {"set_by": "the products' parting", "ΔH_kJ_per_mol": 300, "log10_of_the_prefactor_of_exp(−ΔH/RT)_per_s": 19.7}}}, "species": [{"species": "Ru(allyl)2", "name": "bis(allyl)ruthenium", "formula": "C6H10Ru", "spin": "singlet", "spins_tried": ["singlet", "triplet", "quintet"], "electronic_energies_of_other_low_spins_over_this_one_kJ_per_mol": {"triplet": {"ωB97M-V": 8.8, "PBE0-D3(BJ)": 2.8, "r²SCAN-D4": 5.2, "ωB97M(2)": 31.1}}, "starts_relaxed": {"by the learned potential": 74, "by DFT, until clearly higher": 6}, "in_PBE0-D3(BJ)": {"bonds_to_the_centre": [{"ligand": "allyl", "count": 2, "binds": "by 3 of its 3 possible donor atoms", "distances_Å": {"Ru–C": [2.047, 2.102, 2.162]}, "sum_of_those_bonds'_orders": 1.7, "ligand's_intrinsic_charge_e": -0.27}], "angles_degrees": {"allyl–Ru–allyl": [131]}, "centre's_charge_e": {"intrinsic": 0.54, "Bader": 0.59}, "dipole_moment_D": 0.29, "highest_filled_level_eV": -5.51, "orbital_gap_eV": 4.23, "zero_point_energy_kJ_per_mol": 368.6, "entropy_at_298_K_J_per_mol_K": 364, "strongest_harmonic_infrared_bands_[cm⁻¹,km/mol]": [[482, 43], [881, 31], [1523, 33], [3075, 30], [3178, 43]], "atoms_Å": "Ru 0.000 0.000 0.000; C -1.304 1.693 -0.327; C -1.046 1.498 1.039; C 0.323 1.419 1.440; H -2.316 1.617 -0.708; H -0.650 2.359 -0.895; H -1.836 1.178 1.712; H 1.039 2.122 1.005; H 0.556 1.138 2.462; C 1.350 -1.677 0.191; C 0.382 -1.677 1.209; C -0.987 -1.603 0.806; H 2.401 -1.584 0.439; H 1.143 -2.226 -0.730; H 0.663 -1.490 2.240; H -1.751 -1.467 1.564; H -1.317 -2.206 -0.045"}}, {"species": "Ru(allyl)", "name": "(allyl)ruthenium", "formula": "C3H5Ru", "spin": "doublet", "⟨S²⟩_in_ωB97M-V": 0.756, "spins_tried": ["doublet", "quartet", "sextet"], "starts_relaxed": {"by the learned potential": 38, "by DFT, until clearly higher": 3}, "in_PBE0-D3(BJ)": {"bonds_to_the_centre": [{"ligand": "allyl", "count": 1, "binds": "by 3 of its 3 possible donor atoms", "distances_Å": {"Ru–C": [2.018, 2.063, 2.064]}, "sum_of_those_bonds'_orders": 2.16, "ligand's_intrinsic_charge_e": -0.27}], "centre's_charge_e": {"intrinsic": 0.27, "Bader": 0.32}, "centre's_intrinsic_spin_population": 1.09, "dipole_moment_D": 2.05, "highest_filled_level_eV": -4.91, "orbital_gap_eV": 3.37, "zero_point_energy_kJ_per_mol": 182.0, "entropy_at_298_K_J_per_mol_K": 300, "strongest_harmonic_infrared_bands_[cm⁻¹,km/mol]": [[769, 11], [930, 66], [971, 11], [3076, 37], [3167, 31]], "atoms_Å": "Ru 0.000 0.000 0.000; C -0.100 1.956 -0.647; C -0.513 1.816 0.716; C -1.592 0.907 0.950; H -0.856 2.057 -1.426; H 0.813 2.508 -0.854; H 0.079 2.221 1.534; H -2.462 0.931 0.292; H -1.831 0.645 1.977"}}, {"species": "allyl", "name": "allyl radical", "formula": "C3H5", "smiles": "[CH2]C=C", "spin": "doublet", "⟨S²⟩_in_ωB97M-V": 0.783}], "notes_on_the_results": {"doubts": ["ωB97M-V's reaction energy is 25 kJ/mol below CCSD(T)'s 340 (both electronic), so the main value is unsure.", "In ωB97M-V the triplet of Ru(allyl)2 is only 9 kJ/mol higher, which is too little to be sure of its spin.", "Our DFT code warned of allyl in CCSD(T) (reference not lowest), so that method's value is less sure."]}, "run_times": ["search over shapes, conformers and spins, with the learned potential OrbMol-v2, 3 runs (8 to 17 atoms): 24 to 170 s each on 4 vCPUs (AMD EPYC).", "PBE0-D3(BJ) relaxations and vibrations, in our DFT code (17 atoms): 728 s on 8 vCPUs (AMD EPYC).", "single points in four functionals, with PBE0's charges and bond orders, in our DFT code, 2 runs (17 atoms): 303 to 421 s each on 8 vCPUs (AMD EPYC).", "PBE0-D3(BJ) relaxations and vibrations, in our DFT code, 2 runs (8 to 9 atoms): 36 to 229 s each on 4 vCPUs (AMD EPYC).", "single points in four functionals, with PBE0's charges and bond orders, in our DFT code, 2 runs (8 to 9 atoms): 14 to 169 s each on 4 vCPUs (AMD EPYC).", "PBE0 single points without and with spin–orbit coupling, in our DFT code, 3 runs (8 to 17 atoms): 6 to 37 s each on 4 vCPUs (AMD EPYC).", "CCSD(T) in a triple-zeta basis, and MP2 in a quadruple-zeta one, in our DFT code (17 atoms): 263 s on 16 vCPUs (AMD EPYC).", "CCSD(T) in a triple-zeta basis, and MP2 in a quadruple-zeta one, in our DFT code, 3 runs (8 to 9 atoms): 27 to 319 s each on 8 vCPUs (AMD EPYC).", "PBE0-D3(BJ) single points of the two unrelaxed fragments, in our DFT code (9 atoms): 13 s on 4 vCPUs (AMD EPYC)."]}